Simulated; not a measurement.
{"subject": "Segregation of Mg to the coincidence interface of Rh(111) with Si-terminated 3C-SiC(111)", "series": ["Guests at the coincidence interface of Rh(111) with Si-terminated 3C-SiC(111), in which the guest changes", "Mg at the interfaces of Rh (fcc), in which the other material or the faces that meet changes"], "method": "Plane-wave PAW r²SCAN, at a cutoff of 450 eV, with no spin–orbit coupling, zero-point energy or entropy. The periodic cell has 156 sites and one guest for every 0.75 nm² of the interface, 9.3 Å from its images. Its size is fixed, and its second interface, whose atoms are held, is 15.2 Å away across the Rh. The learned potential PET-MAD proposed forms at the interface from 19 starts. r²SCAN relaxed 4 of those forms, mostly the likeliest to be lowest. The perfect crystal, in a cell of 108 sites, was searched likewise. The starts had the guest both on sites and in holes, and an atom that it replaces goes to the perfect crystal. A guest beside a vacancy wasn't tried, and a large one may lie lower there. Nor was it tried on the sites of the SiC or inside that, where it may lie lower. Relaxations ran to 0.015 eV/Å, looser than the program's default, on 6 k-points with a Gaussian smearing of 0.25 eV. Each energy is a single point on 33 k-points, at a smearing of 0.15 eV, with a search for lower electronic states, extrapolated to no smearing. In those the program solves a few k-points and interpolates to the rest, which isn't its default, and the search's trials take a coarser mesh. The other cells' meshes are about as dense. The other methods are such single points on r²SCAN's lowest structures, scaled to their own volume of Rh: PBEsol (390 eV, lengths × 0.9943) and RPBE (390 eV, lengths × 1.0142). Neighbours are an element's atoms up to 1.25 times as far as its nearest. A segregation energy is a form's energy less that of the guest's lowest form in the perfect crystal, so a negative one means that the interface binds it. Whether the guest would dissolve or precipitate isn't tested.", "known_errors": "In our tests on 6 cases at interfaces, twice the area moved the lowest segregation energy by 0.04 eV on average (8% of the mean size, and at most 0.11 eV), and the change in the work of separation by 0.07 eV on average (8% of the mean size, and at most 0.18 eV). Harder searches on other potentials found a form over 0.05 eV lower, in the bulk or at the interface, in none of 20 random cases, and on the faces in 4 of 20. None of those tests had a compound wire or SiO2. ", "lab_check": "Too few measurements could be compared to pass or fail our segregation energies at interfaces. Against the only one, a loosely measured enthalpy at Al's interface with Al₂O₃, r²SCAN bound the guest too weakly, by 57% of the measured size.", "clean_interface": {"method": "r²SCAN", "surface_cells_of_wire_and_partner": [4, 3], "angle_between_their_shortest_lattice_vectors_deg": 30.0, "wire_strain_percent": 0, "partner_principal_strains_percent": [0.7, 0.7], "wire_thickness_A": 15.2, "partner_thickness_A": 10.2, "wire_atoms_in_a_full_layer": 12, "wire_atoms_added_at_the_interface": 0, "wires_outer_layers": [{"atoms": 12, "spacing_from_the_partners_first_layer_A": 2.18}], "pairs_across_the_interface": {"Rh-C": {"shortest_A": 2.6, "within_2.62_A": {"pairs_per_nm2": 4.0, "mean_A": 2.6}}, "Rh-Si": {"shortest_A": 2.37, "within_3.04_A": {"pairs_per_nm2": 24.0, "mean_A": 2.56}}}, "work_of_separation_J_m2": 4.39, "work_of_parting_one_layer_within_the_wire_J_m2": 3.78, "found_by": "learned potentials' searches over translations and the number of the wire's atoms, with the lowest forms relaxed in r²SCAN. The orientation and termination were chosen, and the interface was kept sharp."}, "in_the_perfect_crystal": [{"form": "in place of Rh", "r²SCAN": {"site_without_the_guest": {"neighbours": "12 Rh at a mean 2.69 Å", "Voronoi_volume_A3": 13.7}, "guest_to_neighbours_A": {"Rh": [2.7, 2.7, 2.7, 2.7, 2.7, 2.7, 2.7, 2.7, 2.7, 2.7, 2.7, 2.7]}, "guest_Voronoi_volume_A3": 14.0, "largest_move_of_the_host_A": 0.02, "guest_Bader_charge_e": 1.62}}], "at_the_interface": [{"form": "in place of Rh, 1.0 Å from the plane", "such_places_per_nm2": 4.0, "r²SCAN": {"site_without_the_guest": {"neighbours": "1 C at a mean 2.60 Å, 9 Rh at a mean 2.72 Å and 3 Si at a mean 2.76 Å", "Voronoi_volume_A3": 14.1}, "guest_to_neighbours_A": {"C": [2.64], "Rh": [2.65, 2.65, 2.65, 2.74, 2.74, 2.74, 2.78, 2.78, 2.78], "Si": [2.82, 2.82, 2.82]}, "guest_Voronoi_volume_A3": 14.3, "largest_move_of_the_host_A": 0.04, "guest_Bader_charge_e": 1.62, "segregation_energy_eV": -0.33}}, {"form": "in place of Rh, 3.3 Å from the plane", "such_places_per_nm2": 11.99, "r²SCAN": {"site_without_the_guest": {"neighbours": "12 Rh at a mean 2.69 Å", "Voronoi_volume_A3": 13.8}, "guest_to_neighbours_A": {"Rh": [2.65, 2.66, 2.67, 2.69, 2.69, 2.72, 2.72, 2.72, 2.72, 2.74, 2.74, 2.8]}, "guest_Voronoi_volume_A3": 14.0, "largest_move_of_the_host_A": 0.06, "guest_Bader_charge_e": 1.62, "segregation_energy_eV": -0.14}}, {"form": "in place of Rh, 3.3 Å from the plane (the tightest site)", "such_places_per_nm2": 4.0, "r²SCAN": {"site_without_the_guest": {"neighbours": "12 Rh at a mean 2.68 Å", "Voronoi_volume_A3": 13.6}, "guest_to_neighbours_A": {"Rh": [2.68, 2.68, 2.68, 2.69, 2.69, 2.69, 2.7, 2.7, 2.7, 2.71, 2.71, 2.71]}, "guest_Voronoi_volume_A3": 13.9, "largest_move_of_the_host_A": 0.05, "guest_Bader_charge_e": 1.61, "segregation_energy_eV": -0.07}}, {"form": "in place of Rh, 1.1 Å from the plane (the roomiest site)", "such_places_per_nm2": 11.99, "r²SCAN": {"site_without_the_guest": {"neighbours": "1 Si at a mean 2.37 Å and 9 Rh at a mean 2.68 Å", "Voronoi_volume_A3": 14.1}, "guest_to_neighbours_A": {"Rh": [2.61, 2.64, 2.64, 2.65, 2.67, 2.67, 2.69, 2.76, 2.78], "Si": [2.68, 3.21, 3.22], "C": [3.34, 3.35, 3.8, 4.13]}, "guest_Voronoi_volume_A3": 14.7, "largest_move_of_the_host_A": 0.34, "guest_Bader_charge_e": 1.59, "segregation_energy_eV": 0.42}}], "lowest_form": {"segregation_energy_eV": {"r²SCAN": -0.33, "PBEsol": -0.31, "RPBE": -0.27}, "agreement": "The methods agree on the sign. In r²SCAN, PBEsol and RPBE the interface binds the guest. They span 0.06 eV, or 18% of the largest."}, "cohesion": {"method": "The cell is parted between its two materials by 13 Å of vacuum, with a dipole correction, and relaxed. The change in the work of separation is the guest's energy on the faces less that in its lowest form at the interface (Rice and Wang's measure), so a positive one strengthens it and a negative one embrittles it. This is ideal brittle parting, with no plasticity, and it matters only as far as the guest gathers there. r²SCAN relaxed 4 of the potential's forms on the faces. The two materials stay joined at the cell's second interface.", "lab_check": "This sort missed its lab check, of the sign of a guest's effect on adhesion. With the guest in the lowest form that counted on either face, r²SCAN (in some cases r²SCAN+rVV10) had the right sign in 12 of 13 cases where it lowers a measured adhesion, and in 6 of 11 where it raises one (3 of 11 before we found values on oxides' faces unsound, and stopped counting them). With the guest kept on the wire's face those were 9 of 13 and 9 of 11. Most of the measurements are loose, and a bare face can be far more reactive than a real one.", "doubts": ["Some of these results are doubtful; see the notes after them."], "with_the_guest_on_the_face_of_the_wire": {"form": "in place of Rh, 0.4 Å beyond the outermost plane of the face of Rh", "r²SCAN": {"site_without_the_guest": {"neighbours": "9 Rh at a mean 2.68 Å"}, "guest_off_that_site_A": 0.38, "guest_to_neighbours_A": {"Rh": [2.75, 2.75, 2.75, 2.75, 2.75, 2.75, 2.93, 2.93, 2.94]}, "largest_move_of_the_host_A": 0.04, "guest_Bader_charge_e": 1.55, "change_in_work_function_eV": -0.19, "segregation_energy_eV": -0.69}, "change_in_work_of_separation_eV_per_guest": {"r²SCAN": -0.36, "PBEsol": -0.52, "RPBE": -0.3}, "at_this_coverage": {"r²SCAN": {"J_m2": -0.08, "percent_of_the_clean_work": -1.8}}, "agreement": "The methods agree on the sign. In r²SCAN, PBEsol and RPBE it lowers the work of separation of the interface. They span 0.22 eV, or 42% of the largest."}, "with_the_guest_on_the_face_of_the_other_material": {"form": "added, 2.0 Å beyond the outermost plane of the face of SiC", "r²SCAN": {"guest_to_neighbours_A": {"Si": [2.59, 2.6, 2.6], "C": [2.71]}, "largest_move_of_the_host_A": 0.32, "guest_Bader_charge_e": 1.29, "change_in_work_function_eV": -0.93}, "at_this_coverage": {"r²SCAN": {"percent_of_the_clean_work": 1.3}}}, "notes_on_the_results": {"doubts": ["In r²SCAN, PBEsol and RPBE, on the faces, the cell without the guest is magnetic, and the guest can change its moments.", "The clean Rh parts more easily within itself, so this isn't where the joint would break, and its own atoms may also gain by staying on the other face."]}}, "structure": {"about": "The lowest form at the interface, relaxed in r²SCAN, in Å, from the guest outwards. The interface is normal to z.", "cell": [[8.062, 4.654, 0.0], [-8.062, 4.654, 0.0], [0.0, 0.0, 25.422]], "atoms": "Mg 0.00 0.00 0.00; C 0.00 0.00 2.64; Rh -1.33 -2.29 -0.12; Rh 2.65 -0.01 -0.12; Rh -1.32 2.30 -0.12; Rh 1.37 -2.36 -0.14; Rh -2.73 -0.01 -0.14; Rh 1.36 2.37 -0.14; Rh -1.33 0.78 -2.31; Rh 1.34 0.77 -2.31; Rh -0.01 -1.55 -2.31; Si -0.93 1.61 2.12; Si 1.87 -0.01 2.12; Si -0.93 -1.62 2.12; Rh 2.68 -1.54 -2.31; Rh -0.01 3.09 -2.32; Rh -2.68 -1.55 -2.31; Si 1.76 3.04 2.10; Si -3.52 0.00 2.10; Si 1.76 -3.05 2.10; C -2.69 1.55 2.81; C 0.00 3.10 2.81; C 2.69 1.55 2.81; C -2.69 -1.56 2.81; C 0.00 -3.11 2.81; C 2.69 -1.56 2.81; Si 0.00 0.00 4.60; Rh 4.04 -2.31 -0.12; Rh 4.04 2.31 -0.12; Rh 4.04 0.78 -2.28; Rh -4.04 0.77 -2.29; Rh -1.35 -0.77 -4.49; Rh 0.01 1.55 -4.49; Rh 1.34 -0.78 -4.49; Si 4.45 1.60 2.10; Si 4.45 -1.61 2.11; Rh 5.37 0.00 0.08; Rh -5.37 0.00 0.08; Rh -2.70 1.56 -4.49; Rh 2.70 1.56 -4.49; Rh 0.00 -3.12 -4.49; C 0.89 1.54 5.27; C -1.78 0.00 5.27; C 0.89 -1.55 5.27; Si 0.00 3.10 4.67; Si -2.69 1.55 4.67; Si 2.69 1.55 4.67; Si -2.69 -1.56 4.67; Si 2.69 -1.56 4.67; Si 0.00 -3.11 4.67; C -5.37 0.00 2.64; C 5.38 0.00 2.64; Rh 5.37 -1.54 -2.28; Rh -5.38 -1.54 -2.29; Rh 4.03 -0.76 -4.49; Rh -1.35 3.87 -4.49; Rh -2.67 -3.11 -4.49; Rh -4.03 -0.78 -4.49; C -1.80 3.11 5.27; C 3.60 0.00 5.27; C -1.80 -3.12 5.27; Rh 0.00 0.00 -6.67; Si -5.37 0.00 4.61; Si 5.38 0.00 4.61; C -4.48 1.53 5.27; C -4.49 -1.54 5.27; Rh -6.70 0.77 -2.29; Rh 6.71 0.76 -2.28; Rh -5.37 1.55 -4.49; Rh 1.34 2.32 -6.68; Rh -2.69 0.00 -6.68; Rh -1.35 2.33 -6.68; Rh 1.34 -2.33 -6.68; Rh -1.34 -2.33 -6.68; Rh 2.69 0.00 -6.68; Si 0.89 1.54 7.16; Si -1.78 0.00 7.16; Si 0.89 -1.55 7.16; Si 7.23 0.00 2.11; C -0.90 1.56 7.77; C 1.81 -0.01 7.77; C -0.90 -1.57 7.77; Si -1.80 3.11 7.16; Si 3.59 0.00 7.16; Si -1.80 -3.12 7.16; Rh 8.04 0.00 -0.12; Rh -6.72 -0.77 -4.49; Rh -4.03 2.32 -6.67; Rh 4.03 2.33 -6.67; Rh 0.00 -4.65 -6.67; C 1.78 3.09 7.77; C -3.57 -0.01 7.77; C 1.79 -3.09 7.77; Rh -5.37 0.00 -6.68; Rh 5.37 0.00 -6.68; Si -4.48 1.54 7.16; Si -4.48 -1.55 7.16; C -7.15 0.00 5.27; Rh -1.34 0.77 -8.88; Rh 1.35 0.77 -8.88; Rh 0.00 -1.56 -8.88; C 4.47 1.56 7.77; C 4.47 -1.57 7.77; Rh 0.00 3.10 -8.85; Rh -2.69 -1.56 -8.85; Rh 2.69 -1.55 -8.85; Rh -4.03 0.77 -8.88; Rh 2.69 3.10 -8.88; Rh -2.69 3.10 -8.88; Rh 4.03 0.77 -8.88; Si -0.89 1.54 9.68; Si 1.79 -0.01 9.68; Si -0.89 -1.55 9.68; Si -7.15 0.00 7.16; C 0.00 -0.01 10.17; Si 1.79 3.10 9.68; Si -3.59 -0.01 9.68; Si 1.80 -3.11 9.68; C 7.18 -0.01 7.77; C -2.69 1.55 10.30; C 2.69 1.55 10.30; C 0.00 -3.11 10.30; C 0.00 3.10 10.32; C -2.69 -1.56 10.32; C 2.69 -1.56 10.32; Si 4.48 1.54 9.68; Si 4.48 -1.55 9.68; Rh 0.00 1.56 -11.05; Rh -1.35 -0.79 -11.05; Rh 1.36 -0.78 -11.05; Rh -6.72 0.77 -8.88; Rh 6.72 0.77 -8.88; C -5.37 -0.01 10.17; C 5.38 -0.01 10.17; Rh -2.69 1.55 -11.11; Rh 2.69 1.55 -11.11; Rh 0.00 -3.11 -11.11; Rh 1.33 3.86 -11.05; Rh -4.02 -0.78 -11.05; Rh -1.33 3.87 -11.05; Rh 2.68 -3.09 -11.05; Rh 4.02 -0.79 -11.05; Rh -2.69 -3.09 -11.05; Si 7.16 -0.01 9.68; Rh 0.00 -0.01 12.23; Rh -1.35 2.31 12.16; Rh 2.68 0.01 12.16; Rh -1.33 -2.33 12.16; Rh 1.36 2.32 12.16; Rh -2.70 0.01 12.16; Rh 1.34 -2.35 12.16; Rh -4.02 2.32 12.16; Rh 4.03 2.31 12.16; Rh -0.01 -4.65 12.16; Rh -5.37 -0.01 12.23; Rh 5.38 -0.01 12.23"}, "run_times": ["relaxations with the learned potential PET-MAD, which propose the guest's sites, 3 runs (108 to 156 atoms): 161 to 221 s each on 16 vCPUs (AMD EPYC).", "r²SCAN relaxation, 9 runs (108 to 156 atoms): 100 to 919 s each on 8 vCPUs (AMD EPYC, AMD EPYC 9755, Intel Xeon).", "r²SCAN single point, with a search for lower electronic states, in the DFT code, 2 runs (108 to 156 atoms): 33 to 193 s each on one H200.", "r²SCAN single point, with a search for lower electronic states, in the DFT code, 6 runs (108 to 156 atoms): 465 to 1,560 s each on 16 vCPUs (AMD EPYC, AMD EPYC 9755, Intel Xeon 6975P-C).", "PBEsol stresses of the perfect crystal, for its lattice, in the DFT code (1 atoms): 6 s on 16 vCPUs (AMD EPYC).", "PBEsol single point, with a search for lower electronic states, in the DFT code, 2 runs (108 to 156 atoms): 110 to 325 s each on 16 vCPUs (AMD EPYC).", "PBEsol single point, with a search for lower electronic states, in the DFT code, 3 runs (108 to 156 atoms): 22 to 37 s each on one H200.", "RPBE stresses of the perfect crystal, for its lattice, in the DFT code (1 atoms): 5 s on 16 vCPUs (AMD EPYC).", "RPBE single point, with a search for lower electronic states, in the DFT code, 2 runs (108 to 156 atoms): 238 to 683 s each on 16 vCPUs (Intel Xeon).", "RPBE single point, with a search for lower electronic states, in the DFT code, 3 runs (108 to 156 atoms): 19 to 42 s each on one H200.", "r²SCAN relaxation (156 atoms): 37 s on one H200.", "r²SCAN relaxation, 4 runs (156 to 157 atoms): 870 to 4,790 s each on 16 vCPUs (AMD EPYC, Intel Xeon).", "r²SCAN relaxation (156 atoms): 36 s on one H100.", "r²SCAN single point, with a search for lower electronic states, in the DFT code, 2 runs (156 to 157 atoms): 60 to 67 s each on one H100.", "PBEsol single point, with a search for lower electronic states, in the DFT code, 2 runs (156 to 157 atoms): 32 to 74 s each on one H100.", "RPBE single point, with a search for lower electronic states, in the DFT code, 2 runs (156 to 157 atoms): 34 to 67 s each on one H100."]}